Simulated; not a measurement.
{"formula": "AgGa3", "space_group": "Pmm2", "property": "optical response and colour of a metal", "method": {"name": "r²SCAN", "program": "dft", "known_error": "In our tests on 21 metals, its reflectance near 633 nm missed the measured one by 4 percentage points in the median, but by 19 to 28 in copper, TiN and AuAl₂, and in an earlier test by 38 in VN."}, "notes": ["The spectrum is that of independent particles, without local fields or spin–orbit coupling. The free electrons' damping isn't calculated, but taken as 0.1 eV. The transitions between bands are smeared by 0.1 eV, and their lifetimes, which would smooth peaks and dips, are left out.", "A reflectance is a flat surface's at normal incidence, and the colour is that of its mirror reflection in daylight. They and ε are means over polarisations. The film is free-standing and has that mean ε, and the sunlight is AM1.5G. The sphere is far smaller than the wavelength, and a value for a range is a mean over photon energy.", "r²SCAN puts the filled d bands of Ag too high, so any transitions from them begin too low, in a true metal by some tenths of an eV.", "The lowest plasmon is taken as the first energy at which ε₁ rises through zero with an ε₂ under 2, or under 5 if that zero is sharp. The strongest peak of energy loss can lie far higher. Over 8 eV ε₁ often grazes zero, so the plasmon can be many eV wide, and another zero could have counted. Its energy hasn't been tested against measurement."], "structure": {"cell": {"a": 2.914, "b": 2.964, "c": 8.279}, "sites": [["Ag", "1a", 0, 0, 0], ["Ga", "1b", 0, 0.5, 0.2733], ["Ga", "1c", 0.5, 0, 0.5043], ["Ga", "1d", 0.5, 0.5, 0.7741]], "relaxed_in": "r²SCAN", "starting_structure": "a calculated one from the Alexandria database"}, "values": {"unscreened_plasma_energy_of_free_electrons_eV": 8.15, "least_unscreened_plasma_energy_over_polarisations_eV": 6.12, "polarisation_of_plasmon_and_onset": "along b", "lowest_plasmon_eV": 12.75, "interband_onset_eV": null, "reflectance_percent": {"450 nm": 83, "550 nm": 83, "633 nm": 80, "650 nm": 80}, "permittivity_at_633_nm": {"ε1": -29, "ε2": 40}, "interband_ε2": {"0.5 eV": 92, "0.75 eV": 83, "1 eV": 67, "1.25 eV": 41, "1.5 eV": 36, "2 eV": 37, "3 eV": 11, "5 eV": 2.6}, "plasmonic_quality_−ε1/ε2_at_633_nm": 0.73, "colour_CIELAB": {"L*": 93, "a*": -1, "b*": 0, "C*": 1}, "sunlight_absorbed_by_an_opaque_piece_percent": 19, "daylight_through_a_10_nm_film_percent": 9, "width_of_hyperbolic_range_eV": 0.0, "absorption_of_a_small_sphere_in_water_um2_per_um3": {"400 to 700 nm": 5.3, "700 to 1350 nm": 2.1}, "mean_interband_ε2_from_800_to_2500_nm": 62}, "ground_state": {"method": "r²SCAN", "program": "dft", "energy_above_hull_meV_per_atom": 79, "magnetic_order": "none"}, "notes_on_the_results": {"notes": ["The free electrons' plasma energy is 8.15 eV (8.1 along a, 9.8 along b and 6.1 along c). The plasmon is given for light polarised along b, where the crystal conducts best. With the transitions between bands, the lowest plasmon lies at 12.75 eV, where that polarisation's ε₁ rises through zero and ε₂, with the free electrons' part, is 0.51.", "For light polarised along b, the ε₂ of the transitions between bands is already over 1 at 0.3 eV, the lowest energy that is looked at, so no onset is given. A clear window, in which it stays under 1 just above the plasmon, is looked for only where the plasmon lies under 5 eV.", "At 633 nm, by axis, ε is −28 + 36i along a, −48 + 18i along b and −10 + 65i along c. Depending on the polarisation, it reflects 77% along a, 91% along b and 73% along c, a contrast of 18 points.", "The absorption of a small sphere of it in water has no strong, clear peak between 0.5 and 5 eV, but rises to 81 μm² per μm³ by 5 eV. The sphere's plasmon needs ε₁ near −3.5 and a small ε₂.", "From 1.33 eV to 1.87 eV, ε₁ is negative for one polarisation and positive for another. But to count as hyperbolic it has to be larger in size than ε₂ in both, and no such range is 0.05 eV wide. Within that stretch it comes nearest at 1.56 eV, where ε is −18 + 42i along a, −72 + 31i along b and 18 + 43i along c."]}, "run_times": {"this_property": ["r²SCAN single point with independent-particle optics (4 atoms, 864 k-points, 432-point k-mesh for the optics, 52 bands, k·p interpolation between the k-points): 54 s on 4 vCPUs (AMD EPYC)."]}}